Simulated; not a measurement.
{"formula": "Mg3N2", "space_group": "Ia-3", "property": "point defect", "of": {"defect": "Sc on Mg's site"}, "method": {"name": "HSE06 supercell at one k-point, with the atoms held where r²SCAN left them after a search in PBEsol, and corrected for its size", "program": "VASP 6.6.1, with our DFT code for the band gap and the permittivities, and pydefect 0.10.1 for the correction", "known_error": "Twenty donors' levels were 0.13 eV from measured ones on average, but the eight deeper than 0.1 eV were 0.3 off and the worst 1.2."}, "notes": ["Charges from +1 to −1 were calculated, in a supercell of 80 atoms whose images lie 9.9 Å apart. There, at one mean-value k-point, away from Γ, VASP relaxed eight defect structures with PBEsol, and then, with r²SCAN, the best at each charge that the defect held. A relaxation stops, often at its first step in the second functional, once it is predicted to gain under 4 meV more in the first or 8 meV in the second, and that gain is counted. One that runs out of steps may have up to 50 meV left. The size correction (after Kumagai and Oba) uses a static permittivity of 9.7.", "Where Sc has a partly filled d or f shell, its levels are less sure, since its structures and spins are r²SCAN's, and a hybrid too can misplace such a shell.", "A DX centre isn't ruled out, since the search has missed that deep state of charge −1 in other such donors. Only the nearest neighbours are listed, so longer bonds may be left out.", "The remaining notes are on the crystal's structure and ground state.", "The gap in r²SCAN is typically 20 to 30% too narrow, by our tests."], "caution": "Some of these results are doubtful; see the notes after them.", "values": {"host_band_gap_eV": 2.75, "stable_charges": [1, 0], "transition_levels": [{"charges": "+1/0", "above_valence_band_eV": 2.72, "below_conduction_band_eV": 0.03, "kind": "shallow donor"}]}, "structure": {"cell": {"a": 9.932}, "sites": [["Mg", "48e", 0.0978, 0.139, 0.6323], ["N", "8a", 0, 0, 0], ["N", "24d", 0.2808, 0, 0.25]], "relaxed_in": "r²SCAN", "starting_structure": "a calculated one from the Materials Project"}, "ground_state": {"method": "r²SCAN", "program": "our DFT code", "energy_above_hull_meV_per_atom": 0, "magnetic_order": "none"}, "notes_on_the_results": {"notes": ["VASP then ran HSE06 on two of the defect's structures and on the perfect cell, with the atoms held. Those are the states that were stable in r²SCAN or might become so, and the hybrid hasn't tested any other charge. The valence-band top is the perfect cell's highest level, moved by r²SCAN's step from its k-point to the true top, and the gap of 2.8 eV is HSE06's by our DFT code.", "As the Fermi level rises through the gap, the defect's charge goes from +1 to 0. (+1/0) is shallow: no deeper state of its electron was found, and a hydrogen-like model with a calculated band mass of 0.22 free-electron masses binds it by roughly 0.032 eV. No negative state was found to be stable in the gap.", "Counting from the valence-band top, the study from r²SCAN's energies, in the same gap, has (+1/0) shallow, about 0.032 eV from the conduction-band bottom by a hydrogen-like model.", "At a charge of +1, it has 4 N at 2.12 Å, where Mg had 4 N at 2.08 to 2.17 Å.", "In HSE06 some of the charge is in a band at a charge of 0, so that state is left out.", "These further numbers aren't settled. A state at a charge of 0 isn't counted, since some of the charge is in a band. If it is counted, then by HSE06's own states, at +1 and 0, (+1/0) lies 0.48 eV inside the conduction band. The energy of so spread an electron depends on the cell. At its one k-point, the perfect crystal's lowest empty level lies 0.90 eV above the conduction-band bottom, and the electron gains up to 0.13 eV by exchange with itself.", "A shallow level's depth isn't the hybrid's own, since the model takes its mass and permittivity from the study in r²SCAN. HSE06 often makes so wide a gap too narrow, by a few tenths of an eV or, in the widest, by over 2 eV, so levels may lie further from one edge or both than is given, and one just inside the true gap may be missed."]}, "run_times": {"this_property": ["Our DFT code, r²SCAN single point (40 atoms, 3×3×3 k-mesh): 6 s on 4 vCPUs (Intel Xeon).", "Our DFT code, HSE06 single point with band energies (40 atoms, 3×3×3 k-mesh, bands at 1 k-point): 51 s on 16 vCPUs (AMD EPYC).", "Our DFT code, r²SCAN single point with band energies (40 atoms, 32 k-points, bands at 4 k-points): 11 s on 4 vCPUs (Intel Xeon).", "Our DFT code, r²SCAN DFPT Γ-point phonons, permittivity and Born charges with their ground state (40 atoms, 32 k-points, 32-point k-mesh for the density and further k-points of its own for the field's response): 98 s on 16 vCPUs (AMD EPYC).", "pydefect, finite-size charge corrections, 8 runs: 2 to 3 s each on 4 vCPUs, summing to 17 s.", "Its runs, timed or not, include those on the perfect crystal, and the semilocal search for the defect's structures."]}}